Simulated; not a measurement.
{"formula": "YRh4Ga2Al", "space_group": "R-3m", "property": "orbital make-up of the electronic states", "method": {"name": "r²SCAN, with Löwdin's projections of the states", "program": "our DFT code", "known_error": "In our tests on 61 crystals, our DFT code and VASP agreed within 0.05 eV on a centre and 1 point on a share nine times in ten, but another choice of orbitals often changes a share by 10 to 60% of itself, and typically moves a centre by 0.1 eV, or by 0.3 for an early metal's d and 0.7 for a metal's p."}, "notes": ["Our DFT code projects the states on free atoms' orbitals, made orthogonal by Löwdin's method, and our own script averages over energy, so counts and shares are approximate.", "A shell's centre is the mean energy of the middle 80% of its filled states, over all its element's atoms, and its marks are the means around their 10% and 90% points. Its count includes its share of the bonds, so a formally empty shell has one too.", "Energies are from the Fermi level, and states are counted down to −12 eV, or −17 for Y 4d, Ga 4s, Ga 4p and Al 3p. A shell may have gaps between its marks, so its centre is a mean and needn't be a level. Weight in a distant band can pull a mark far out, and the centre too.", "Densities of states are of both spins, and are converged to about 5%, except beside narrow peaks and in dips. Those at the Fermi level are averaged over about 0.1 eV, so beside a steep edge they take in its tail.", "The rest of the states lies in shells that aren't named, such as most elements' outer s, or in no orbital, as between the atoms. Most metals' empty p shells aren't projected on, so their neighbours' counts and shares take in part of that weight.", "The d shell of Y is wide enough to take in part of the neighbours' states, so its weight in the filled states and at the Fermi level can be too high."], "values": {"filled_shells": {"Y 4d": {"electrons_per_atom": 2.1, "centre_eV": -3.22, "lower_mark_eV": -6.5, "upper_mark_eV": -0.9}, "Rh 4d": {"electrons_per_atom": 8.4, "centre_eV": -2.85, "lower_mark_eV": -4.9, "upper_mark_eV": -1.4}, "Ga 4s": {"electrons_per_atom": 1.1, "centre_eV": -7.55, "lower_mark_eV": -9.0, "upper_mark_eV": -3.1}, "Ga 4p": {"electrons_per_atom": 2.1, "centre_eV": -3.84, "lower_mark_eV": -6.4, "upper_mark_eV": -1.1}, "Al 3p": {"electrons_per_atom": 2.0, "centre_eV": -4.42, "lower_mark_eV": -8.3, "upper_mark_eV": -1.3}}, "states_at_the_fermi_level_per_eV_per_atom": 0.24, "mean_states_per_eV_per_atom_in_ranges_from_the_fermi_level": {"−1.5 to 0 eV": 0.47, "−0.3 to 0 eV": 0.21, "0 to 0.3 eV": 0.27, "0 to 1.5 eV": 0.43}, "shares_at_the_fermi_level_percent": {"Rh 4d": 51, "Ga 4p": 23, "Y 4d": 11, "Al 3p": 5, "Ga 4s": 2, "the rest": 8}, "states_at_the_fermi_level_per_eV_per_atom_of_its_element": {"Y 4d": 0.21, "Rh 4d": 0.25, "Ga 4s": 0.02, "Ga 4p": 0.22, "Al 3p": 0.098}}, "structure": {"cell": {"a": 4.332, "c": 22.2}, "sites": [["Y", "3a", 0, 0, 0], ["Rh", "6c", 0, 0, 0.1302], ["Rh", "6c", 0, 0, 0.3891], ["Ga", "6c", 0, 0, 0.2464], ["Al", "3b", 0, 0, 0.5]], "relaxed_in": "r²SCAN", "starting_structure": "a calculated one from the Alexandria database"}, "ground_state": {"method": "r²SCAN", "program": "our DFT code", "energy_above_hull_meV_per_atom": 41, "magnetic_order": "none"}, "notes_on_the_results": {"notes": ["Within 1.5 eV of the Fermi level the density of states, per eV and atom and averaged over about 0.1 eV, is highest (1.19) at the lower end of that range. Within 1.5 eV of the Fermi level it is lowest (0.18) at −0.30 eV."]}, "run_times": {"this_property": ["Our DFT code, r²SCAN single point with density of states (8 atoms, 10×10×10 k-mesh, 18×18×18 k-mesh for the density of states): 30 s on 16 vCPUs (AMD EPYC)."]}}